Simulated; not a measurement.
{"formula": "C12H10Cl2N2Zn", "space_group": "P-1", "property": "effective masses", "method": {"name": "r²SCAN+rVV10 without spin–orbit coupling or phonons, as the bare bands' conductivity masses, averaged over each edge's carriers at 300 K", "program": "The DFT code and BoltzTraP2 26.3.1", "known_error": "We have no test on crystals of molecules or on bands as narrow as its electrons', whose masses depend strongly on the functional, and whose real carriers often hop as small polarons."}, "notes": ["A carrier's mass is the harmonic mean over directions.", "The distance to the next band is the least at one k-point, among the states within 0.1 eV of the edge.", "A density-of-states mass gives the effective density of states at 300 K, and can lie under the conductivity mass where a band isn't parabolic.", "Values are capped at 50 mₑ. A heavier mass is only rough, and the interpolation's noise can make it far too light.", "Coordinates of k are in the reciprocal axes of the conventional cell.", "The remaining notes are on the crystal's structure and ground state.", "In a crystal of molecules, the gap in r²SCAN+rVV10 was typically 35 to 45% narrower than by G₀W₀ in our tests."], "caution": "Some of these results are doubtful; see the notes after them.", "structure": {"cell": {"a": 7.604, "b": 8.525, "c": 9.755, "alpha": 101.28, "beta": 101.26, "gamma": 98.56}, "sites": [["N", "2i", 0.1842, 0.0759, 0.3016], ["N", "2i", 0.2507, 0.9446, 0.0478], ["H", "2i", 0.1064, 0.5177, 0.3867], ["H", "2i", 0.1227, 0.3501, 0.5748], ["H", "2i", 0.1423, 0.3914, 0.1442], ["H", "2i", 0.1682, 0.067, 0.5083], ["H", "2i", 0.2205, 0.1633, 0.9865], ["H", "2i", 0.2753, 0.0539, 0.8025], ["H", "2i", 0.3297, 0.6582, 1.0133], ["H", "2i", 0.36, 0.8977, 0.5942], ["H", "2i", 0.4146, 0.5031, 0.8016], ["H", "2i", 0.4278, 0.6241, 0.591], ["Zn", "2i", 0.2184, 0.8456, 0.22], ["C", "2i", 0.1262, 0.393, 0.3633], ["C", "2i", 0.1344, 0.3016, 0.4665], ["C", "2i", 0.1477, 0.3239, 0.2278], ["C", "2i", 0.1615, 0.1422, 0.4304], ["C", "2i", 0.1798, 0.1657, 0.2015], ["C", "2i", 0.2187, 0.0907, 0.0665], ["C", "2i", 0.2955, 0.865, 0.9226], ["C", "2i", 0.3032, 0.933, 0.8036], ["C", "2i", 0.3358, 0.71, 0.9209], ["C", "2i", 0.3498, 0.8448, 0.6854], ["C", "2i", 0.383, 0.623, 0.8021], ["C", "2i", 0.3894, 0.6901, 0.6839], ["Cl", "2i", 0.0529, 0.3193, 0.8278], ["Cl", "2i", 0.4446, 0.7498, 0.3299]], "relaxed_in": "r²SCAN+rVV10", "starting_structure": "a measured one from the Crystallography Open Database"}, "values": {"electron_mass_mₑ": 5.1, "electron_masses_by_direction_mₑ": {"at 12° from b": 3.0, "at 10° from a": 5.5, "at 10° from the normal to the ab plane": 13}, "electron_density_of_states_mass_mₑ": 3.9, "effective_density_of_conduction_states_at_300_K_per_cm3": 2e+20, "conduction_bottom_at": "Γ", "distance_to_the_next_conduction_band_eV": 0.11, "hole_mass_mₑ": 2.9, "hole_masses_by_direction_mₑ": {"at 22° from [1−1−1]": 1.4, "at 3° from [111]": 3.2, "at 8° from [01−1]": "over 50"}, "hole_density_of_states_mass_mₑ": 4.8, "effective_density_of_valence_states_at_300_K_per_cm3": 2.6e+20, "valence_top_at": "zone-boundary point k = (−0.5, 0.5, 0.5)", "distance_to_the_next_valence_band_eV": 0.37}, "ground_state": {"method": "r²SCAN+rVV10", "program": "dft", "energy_above_hull_meV_per_atom": 205, "magnetic_order": "none"}, "notes_on_the_results": {"notes": ["Holes, whose edge lies at the zone-boundary point k = (−0.5, 0.5, 0.5): 1.39 mₑ at 22° from [1−1−1], 3.25 at 3° from [111] and 630 at 8° from [01−1], with a harmonic mean of 2.92. Their density-of-states mass, with all bands and valleys, is 4.80 mₑ. At the edge's own wavevector, the next band lies 0.51 eV lower. Among the states within 0.1 eV of the edge, that vertical distance falls to about 0.37 eV.", "HSE06 puts the valence top at zone-boundary point k = (0.5, 0, 0), so the holes' masses may differ from these."]}, "run_times": {"this_property": ["r²SCAN+rVV10 single point with band energies, 6 runs (54 atoms, 18 k-points): from 8 s (bands at 1 k-point) to 49 s (bands at 320 k-points) on 16 vCPUs (AMD EPYC), summing to 2.9 min.", "BoltzTraP2, band interpolation and Boltzmann transport (54 atoms, 4 bands, 529 irreducible k-points): 6 s on 4 vCPUs (AMD EPYC).", "Together these used 47 vCPU-minutes."]}}